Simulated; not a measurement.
{"formula": "La6YTe8", "space_group": "Fm-3m", "property": "plasma frequency and Fermi velocity", "method": {"name": "r²SCAN+rVV10", "program": "The DFT code and BoltzTraP2 26.3.1", "known_error": "In our tests on 28 metals, its plasma frequencies missed the measured ones by 13% in the median and were mostly too high, most of all in the magnets Fe and FeSn, at 1.7 and 2.6 times the measured."}, "notes": ["BoltzTraP2 interpolated the bands from 1903 irreducible k-points. The sums over the Fermi surface are at 300 K, without spin–orbit coupling. The plasma frequency is Drude's, unscreened. All electrons are taken to have one mean free path λ, which isn't calculated. Correlations that make electrons heavier are left out."], "values": {"plasma_frequency_eV": 3.3, "rms_fermi_velocity_1e5_m_per_s": 5.46, "resistivity_times_mean_free_path_1e-16_ohm_m2": 26.3}, "structure": {"cell": {"a": 12.85}, "sites": [["La", "24d", 0, 0.25, 0.25], ["Y", "4a", 0, 0, 0], ["Te", "8c", 0.25, 0.25, 0.25], ["Te", "24e", 0.2453, 0, 0]], "relaxed_in": "r²SCAN+rVV10", "starting_structure": "a calculated one from the Alexandria database"}, "ground_state": {"method": "r²SCAN+rVV10", "program": "dft", "energy_above_hull_meV_per_atom": 5, "magnetic_order": "none"}, "notes_on_the_results": {"notes": ["On their own k-mesh, these sums have 0.50 states per eV and atom at the Fermi level."]}, "run_times": {"this_property": ["r²SCAN+rVV10 single point with band energies, 14 runs (15 atoms, 5×5×5 k-mesh): from 10 s (bands at 10 k-points) to 2.1 min (bands at 952 k-points) on 16 vCPUs (AMD EPYC), summing to 13 min.", "BoltzTraP2, band interpolation and Boltzmann transport, 7 runs (15 atoms, 7 bands): from 2 s (10 irreducible k-points) to 48 s (1,903 irreducible k-points) on 4 vCPUs (AMD EPYC), summing to 75 s.", "Together these used 3.4 vCPU-hours."]}}